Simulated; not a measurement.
{"formula": "AgBi5S8", "space_group": "F-43m", "property": "electronic permittivity and Born charges", "method": {"name": "HSE06 perturbation theory, with the ions held, on the structure from r²SCAN+rVV10", "program": "dft", "known_error": "In our tests of HSE06 on 19 crystals without moments, the electronic permittivity was typically 2% from the measured one, and at worst 35% too low."}, "notes": ["The indices and the reflectance, at normal incidence, hold well below the gap and above the vibrations, and the polarisability is by Clausius and Mossotti's relation.", "Tensors have x along a and y in the plane of a and b, and a Born tensor is that of the atom at its site's listed position, with a row for each direction of the field. An element's sites are numbered in the structure's order.", "The structure's stability wasn't tested in HSE06.", "The values leave out spin–orbit coupling.", "The remaining notes are on the crystal's structure and ground state.", "r²SCAN+rVV10 puts Cu's and Ag's filled d levels too high, so such a compound's gap is typically 0.6 to 1.1 eV too narrow, and can close.", "With spin–orbit coupling a gap in r²SCAN+rVV10 is usually too narrow, so it needn't be nearer the real one than the gap without."], "caution": "Some of these results are doubtful; see the notes after them.", "structure": {"cell": {"a": 11.561}, "sites": [["Ag", "4a", 0, 0, 0], ["Bi", "4c", 0.25, 0.25, 0.25], ["Bi", "16e", 0.6295, 0.6295, 0.6295], ["S", "16e", 0.3829, 0.3829, 0.3829], ["S", "16e", 0.87, 0.87, 0.87]], "relaxed_in": "r²SCAN+rVV10", "starting_structure": "a calculated one from the Alexandria database"}, "values": {"electronic_permittivity": 8.99, "refractive_index": 3.0, "principal_refractive_indices": [2.998, 2.998, 2.998], "birefringence": 0.0, "reflectance_below_the_gap": 0.25, "electronic_polarisability_Å3_per_formula_unit": 67.0, "electronic_permittivity_tensor": [[8.99, 0, 0], [0, 8.99, 0], [0, 0, 8.99]], "born_charges_e": [{"site": "Ag", "mean": 1.49}, {"site": "Bi1", "mean": 3.77}, {"site": "Bi2", "mean": 4.64, "tensor": [[4.64, 1.01, 1.01], [1.01, 4.64, 1.01], [1.01, 1.01, 4.64]]}, {"site": "S1", "mean": -3.24, "tensor": [[-3.24, -0.58, -0.58], [-0.58, -3.24, -0.58], [-0.58, -0.58, -3.24]]}, {"site": "S2", "mean": -2.71, "tensor": [[-2.71, 0.22, 0.22], [0.22, -2.71, 0.22], [0.22, 0.22, -2.71]]}]}, "ground_state": {"method": "r²SCAN+rVV10", "program": "dft", "energy_above_hull_meV_per_atom": 65, "magnetic_order": "none"}, "notes_on_the_results": {"notes": ["Those differ slightly, which adds to the error of any difference between the runs, and can by itself fail a check.", "The field's first k-mesh was too coarse, so HSE06's response is from a finer one."]}, "run_times": {"this_property": ["HSE06 single point (14 atoms, 16 k-points): 14 s on 16 vCPUs (AMD EPYC).", "HSE06 DFPT permittivity and Born charges with their ground state (14 atoms, 16 k-points, 16-point k-mesh for the field's response in a reduced basis, 2×2×2 k-mesh for the exact exchange in that response): 15 min on 32 vCPUs (AMD EPYC).", "HSE06 DFPT permittivity and Born charges with their ground state (14 atoms, 4×4×4 k-mesh, further k-points of its own for the field's response): 3.1 min on 32 vCPUs (Intel Xeon).", "Together these used 9.9 vCPU-hours."]}}